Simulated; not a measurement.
{"formula": "Ti8CoCu3", "space_group": "P4/mmm", "property": "plasma frequency and Fermi velocity", "method": {"name": "r²SCAN", "program": "The DFT code and BoltzTraP2 26.3.1", "known_error": "In our tests on 28 metals, its plasma frequencies missed the measured ones by 13% in the median and were mostly too high, most of all in the magnets Fe and FeSn, at 1.7 and 2.6 times the measured."}, "notes": ["BoltzTraP2 interpolated the bands from 7567 irreducible k-points. The sums over the Fermi surface are at 300 K, without spin–orbit coupling. The plasma frequency is Drude's, unscreened. All electrons are taken to have one mean free path λ, which isn't calculated. Correlations that make electrons heavier are left out.", "These are the figures of the magnetic order that is given, and can change much with that order.", "The remaining notes are on the crystal's structure and ground state.", "r²SCAN puts the magnetic metals Cr, Fe and Co too low in energy beside many of their compounds, so one that has been made can seem unstable, most of all where that element is among its competing phases.", "r²SCAN can give a metal moments that are too large, or that the real one lacks, and can choose the wrong order."], "caution": "The crystal's structure or ground state is in some doubt; see the notes after the results.", "structure": {"cell": {"a": 2.947, "c": 20.743}, "sites": [["Ti", "2g", 0, 0, 0.1633], ["Ti", "2g", 0, 0, 0.3276], ["Ti", "2h", 0.5, 0.5, 0.0731], ["Ti", "2h", 0.5, 0.5, 0.4181], ["Co", "1a", 0, 0, 0], ["Cu", "1b", 0, 0, 0.5], ["Cu", "2h", 0.5, 0.5, 0.2455]], "relaxed_in": "r²SCAN", "starting_structure": "a calculated one, made by putting other elements into a structure from the Materials Project or the Crystallography Open Database and relaxing it with the learned potential PET-OMat"}, "values": {"plasma_frequency_eV": 3.21, "rms_fermi_velocity_1e5_m_per_s": 3.28, "resistivity_times_mean_free_path_1e-16_ohm_m2": 16.8, "lowest_plasma_frequency_eV": 1.79, "highest_plasma_frequency_eV": 3.72, "resistivity_times_mean_free_path_along_best_axis_1e-16_ohm_m2": 12.3, "resistivity_times_mean_free_path_along_worst_axis_1e-16_ohm_m2": 62.1}, "ground_state": {"method": "r²SCAN", "program": "dft", "energy_above_hull_meV_per_atom": 6, "magnetic_order": "antiferromagnetic", "kind_of_order_is_decided_in_this_method": false}, "notes_on_the_results": {"notes": ["The plasma frequency is 3.72 eV in the ab plane and 1.79 along c, with a root mean square of 3.21. On their own k-mesh, these sums have 0.55 states per eV and atom at the Fermi level.", "The resistivity times λ is 12.3 × 10⁻¹⁶ Ω m² in the ab plane and 62.1 along c, with a harmonic mean of 16.8.", "The remaining notes are on the crystal's structure and ground state.", "The magnetic order is undecided, since the lowest states are too close to rank with confidence."]}, "run_times": {"this_property": ["r²SCAN single point with band energies, 63 runs (24 atoms, 288 k-points, spin-polarised): from 63 s (bands at 42 k-points) to 4.6 min (bands at 261 k-points) on 16 vCPUs (AMD EPYC), summing to 2.5 h.", "BoltzTraP2, band interpolation and Boltzmann transport, 6 runs (24 atoms, 42 bands): from 7 s (42 irreducible k-points) to 2.2 min (2,975 irreducible k-points) on 4 vCPUs (AMD EPYC), summing to 3.2 min.", "BoltzTraP2, band interpolation and Boltzmann transport (24 atoms, 42 bands, 7,567 irreducible k-points): 7.0 min on 32 vCPUs (Intel Xeon).", "Together these used 44 vCPU-hours."]}}